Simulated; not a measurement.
{"formula": "Ba2SrRe2N6", "space_group": "C2/m", "property": "effective masses", "method": {"name": "r²SCAN without spin–orbit coupling or phonons, as the bare bands' conductivity masses, averaged over each edge's carriers at 300 K", "program": "The DFT code and BoltzTraP2 26.3.1", "known_error": "In our tests against HSE06 with spin–orbit coupling, r²SCAN's mean masses were 8% off for the electrons of 12 semiconductors and 13% off for the holes of nine, which were mostly too light."}, "notes": ["A carrier's mass is the harmonic mean over directions.", "The distance to the next band is the least at one k-point, among the states within 0.1 eV of the edge.", "Spin–orbit coupling on its heavy atoms can change the masses markedly.", "Coordinates of k are in the reciprocal axes of the conventional cell.", "The remaining notes are on the crystal's structure and ground state.", "The gap in r²SCAN is typically 20 to 30% too narrow, by our tests."], "values": {"electron_mass_mₑ": 1.3, "electron_masses_by_direction_mₑ": {"along c": 0.73, "along b": 1.3, "normal to the bc plane": 15}, "electron_density_of_states_mass_mₑ": 3.1, "effective_density_of_conduction_states_at_300_K_per_cm3": 1.4e+20, "conduction_bottom_at": "near k = (0, 0.57, 0)", "distance_to_the_next_conduction_band_eV": 0.47, "hole_mass_mₑ": 2.6, "hole_masses_by_direction_mₑ": {"along b": 1.1, "along a": 7.6, "normal to the ab plane": 18}, "hole_density_of_states_mass_mₑ": 4.8, "effective_density_of_valence_states_at_300_K_per_cm3": 2.6e+20, "valence_top_at": "zone-boundary point k = (0, 0, 0.5)", "distance_to_the_next_valence_band_eV": 0.23}, "structure": {"cell": {"a": 10.943, "b": 6.276, "c": 7.351, "beta": 122.05}, "sites": [["Ba", "4i", 0.2104, 0, 0.691], ["Sr", "2a", 0, 0, 0], ["Re", "4i", 0.4705, 0, 0.3008], ["N", "4i", 0.28, 0, 0.1308], ["N", "8j", 0.0607, 0.2659, 0.299]], "relaxed_in": "r²SCAN", "starting_structure": "a calculated one from the Alexandria database"}, "ground_state": {"method": "r²SCAN", "program": "dft", "energy_above_hull_meV_per_atom": 0, "magnetic_order": "none"}, "run_times": {"this_property": ["r²SCAN single point with band energies, 2 runs (11 atoms, 45 k-points): 7 s (bands at 1 k-point) and 18 s (bands at 80 k-points) on 4 vCPUs (Intel Xeon).", "r²SCAN single point with band energies, 4 runs (11 atoms, 45 k-points): from 8 s (bands at 291 k-points) to 20 s (bands at 320 k-points) on 16 vCPUs, summing to 47 s.", "BoltzTraP2, band interpolation and Boltzmann transport (11 atoms, 5 bands, 592 irreducible k-points): 7 s on 4 vCPUs (Intel Xeon).", "Together these used 15 vCPU-minutes."]}}